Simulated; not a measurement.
{"formula": "NiPdCuSn", "space_group": "I-4m2", "property": "optical response and colour of a metal", "method": {"name": "r²SCAN", "program": "dft", "known_error": "In our tests on 21 metals, its reflectance near 633 nm missed the measured one by 4 percentage points in the median, but by 19 to 28 in copper, TiN and AuAl₂, and in an earlier test by 38 in VN."}, "notes": ["The spectrum is that of independent particles, without local fields or spin–orbit coupling. The free electrons' damping isn't calculated, but taken as 0.1 eV. The transitions between bands are smeared by 0.1 eV, and their lifetimes, which would smooth peaks and dips, are left out.", "A reflectance is a flat surface's at normal incidence, and the colour is that of its mirror reflection in daylight. They and ε are means over polarisations. The film is free-standing and has that mean ε, and the sunlight is AM1.5G. The sphere is far smaller than the wavelength, and a value for a range is a mean over photon energy.", "r²SCAN puts the filled d bands of Cu too high, so any transitions from them begin too low, in a true metal by some tenths of an eV.", "The lowest plasmon is taken as the first energy at which ε₁ rises through zero with an ε₂ under 2, or under 5 if that zero is sharp. The strongest peak of energy loss can lie far higher. Over 8 eV ε₁ often grazes zero, so the plasmon can be many eV wide, and another zero could have counted. Its energy hasn't been tested against measurement."], "values": {"unscreened_plasma_energy_of_free_electrons_eV": 6.65, "least_unscreened_plasma_energy_over_polarisations_eV": 5.8, "polarisation_of_plasmon_and_onset": "along c", "lowest_plasmon_eV": 15.5, "interband_onset_eV": null, "reflectance_percent": {"450 nm": 53, "550 nm": 54, "633 nm": 56, "650 nm": 56}, "permittivity_at_633_nm": {"ε1": -3.5, "ε2": 14}, "interband_ε2": {"0.5 eV": 26, "0.75 eV": 18, "1 eV": 14, "1.25 eV": 14, "1.5 eV": 16, "2 eV": 13, "3 eV": 10, "5 eV": 7.5}, "plasmonic_quality_−ε1/ε2_at_633_nm": 0.26, "colour_CIELAB": {"L*": 78, "a*": 1, "b*": 1, "C*": 2}, "sunlight_absorbed_by_an_opaque_piece_percent": 37, "daylight_through_a_10_nm_film_percent": 31, "width_of_hyperbolic_range_eV": 0.0, "absorption_of_a_small_sphere_in_water_um2_per_um3": {"400 to 700 nm": 20, "700 to 1350 nm": 6.4}, "mean_interband_ε2_from_800_to_2500_nm": 17}, "structure": {"cell": {"a": 3.92, "c": 7.385}, "sites": [["Ni", "2a", 0, 0, 0], ["Pd", "2b", 0, 0, 0.5], ["Cu", "2c", 0, 0.5, 0.25], ["Sn", "2d", 0, 0.5, 0.75]], "relaxed_in": "r²SCAN", "starting_structure": "a calculated one from the Alexandria database"}, "ground_state": {"method": "r²SCAN", "program": "dft", "energy_above_hull_meV_per_atom": 53, "magnetic_order": "none"}, "notes_on_the_results": {"notes": ["The free electrons' plasma energy is 6.65 eV (5.8 across c and 8.1 along c). The plasmon is given for light polarised along c, where the crystal conducts best. That polarisation's ε₁ first rises through zero at 3.68 eV, but with an ε₂ of 6.5 that is too damped to count as a plasmon. The lowest zero that is sharp, or has little loss, is the plasmon at 15.50 eV.", "Up to 8 eV, the mean ε₂ of the transitions between bands has a local peak of 8.5 at 4.4 eV. For light polarised along c, the ε₂ of the transitions between bands is already over 1 at 0.3 eV, the lowest energy that is looked at, so no onset is given. A clear window, in which it stays under 1 just above the plasmon, is looked for only where the plasmon lies under 5 eV.", "At 633 nm, by axis, ε is 0.89 + 15i across c and −12 + 11i along c. Depending on the polarisation, it reflects 48% across c and 72% along c, a contrast of 24 points.", "Between 0.5 and 5 eV, a small sphere of it in water absorbs with its most prominent peak at 3.39 eV, where its cross-section for each volume is 50 μm² per μm³ and ε is −2.1 + 6.2i for the polarisation that absorbs most. The sphere's plasmon needs ε₁ near −3.5 and a small ε₂.", "From 4.34 eV to 5.70 eV, ε₁ is negative for one polarisation and positive for another, and that is the widest of several such stretches. But to count as hyperbolic it has to be larger in size than ε₂ in both, and no such range is 0.05 eV wide. Within that stretch it comes nearest at 4.73 eV, where ε is 1.5 + 7.4i across c and −1.4 + 7.1i along c."]}, "run_times": {"this_property": ["r²SCAN single point with independent-particle optics (4 atoms, 1,024 k-points, 65 bands, k·p interpolation between the k-points): 54 s on 4 vCPUs (AMD EPYC)."]}}